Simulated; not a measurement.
{"formula": "BiCoPa2O8", "space_group": "I-4", "property": "orbital make-up of the electronic states", "method": {"name": "r²SCAN+U (U = 2.3 eV on Co), with Löwdin's projections of the states", "program": "our DFT code", "known_error": "In our tests on eleven compounds of Cr to Ni, VASP's U, which acts on other orbitals than our DFT code's, gave the d states 1 to 9 points more of the valence edge, in one made the lowest empty state another band's, and moved the d states' centre up by up to 0.4 eV and the anion's p down by up to 0.6 in the five where those were compared, while another choice of orbitals often changes a share by 10 to 60% of itself."}, "notes": ["Our DFT code projects the states on free atoms' orbitals, made orthogonal by Löwdin's method, and our own script averages over energy, so counts and shares are approximate.", "A shell's centre is the mean energy of the middle 80% of its filled states, over all its element's atoms, and its marks are the means around their 10% and 90% points. Its count includes its share of the bonds, so a formally empty shell has one too.", "What a shell has below the lowest energy that is counted, as in the 2s bands of N, O and F, is left out, so its count can be short.", "Energies are from the valence-band top, and states are counted down to −12 eV, or −17 for Bi 6s. A shell may have gaps between its marks, so its centre is a mean and needn't be a level. Weight in a distant band can pull a mark far out, and the centre too.", "The U lowers the filled states of the shell that it acts on and raises the empty ones, so these figures depend on its size.", "In reality the 5f states of Pa are much changed by spin–orbit coupling and by correlation, which are left out, so their figures are only a rough guide.", "The shares of the highest filled and the lowest empty state are means over any states that are degenerate with them. Those within 0.3 eV can differ, since a flatter band nearby can outweigh that state.", "The rest of the states lies in shells that aren't named, such as most elements' outer s, or in no orbital, as between the atoms. Most metals' empty p shells aren't projected on, so their neighbours' counts and shares take in part of that weight.", "The d shell of Pa is wide enough to take in part of the neighbours' states, so its weight in the filled states can be too high.", "These states are calculated without spin–orbit coupling, which would split Bi 6p.", "The remaining notes are on the crystal's structure and ground state.", "Few compounds of Pa have been made, so a missing competing phase is likelier than usual.", "In our tests on oxides, the gap in r²SCAN with a U missed measured ones by 0.5 eV on average, and was about as often too wide as too narrow.", "r²SCAN+U can choose the wrong magnetic order, or give one to a crystal that really has none."], "caution": "The crystal's structure or ground state is in some doubt; see the notes after the results.", "structure": {"cell": {"a": 5.366, "c": 10.889}, "sites": [["Bi", "2a", 0, 0, 0], ["Co", "2c", 0, 0.5, 0.25], ["Pa", "2b", 0, 0, 0.5], ["Pa", "2d", 0, 0.5, 0.75], ["O", "8g", 0.1893, 0.292, 0.599], ["O", "8g", 0.2037, 0.2702, 0.3416]], "relaxed_in": "r²SCAN+U (U = 2.3 eV on Co)", "starting_structure": "a calculated one from the Alexandria database"}, "values": {"filled_shells": {"Bi 6s": {"electrons_per_atom": 1.8, "centre_eV": -7.67, "lower_mark_eV": -10.5, "upper_mark_eV": -0.6}, "Bi 6p": {"electrons_per_atom": 1.1, "centre_eV": -4.37, "lower_mark_eV": -5.4, "upper_mark_eV": -2.4}, "Co 3d": {"electrons_per_atom": 6.8, "centre_eV": -4.98, "lower_mark_eV": -6.7, "upper_mark_eV": -1.5}, "Pa 6d": {"electrons_per_atom": 1.5, "centre_eV": -3.98, "lower_mark_eV": -5.6, "upper_mark_eV": -2.0}, "Pa 5f": {"electrons_per_atom": 1.4, "centre_eV": -2.46, "lower_mark_eV": -4.4, "upper_mark_eV": -0.9}, "O 2p": {"electrons_per_atom": 4.8, "centre_eV": -2.76, "lower_mark_eV": -5.0, "upper_mark_eV": -1.1}}, "shares_within_0.3_eV_of_the_valence_band_top_percent": {"O 2p": 66, "Bi 6s": 19, "Pa 5f": 9, "Co 3d": 2, "Pa 6d": 2, "the rest": 3}, "shares_within_0.3_eV_of_the_conduction_band_bottom_percent": {"Co 3d": 77, "O 2p": 13, "Pa 5f": 6, "Pa 6d": 1, "Bi 6p": 1, "the rest": 1}, "shares_of_the_highest_filled_state_percent": {"O 2p": 68, "Bi 6s": 19, "Pa 5f": 8, "Pa 6d": 1, "Co 3d": 1, "the rest": 2}, "shares_of_the_lowest_empty_state_percent": {"Co 3d": 80, "O 2p": 12, "Pa 5f": 5, "Bi 6p": 1, "Pa 6d": 1, "the rest": 1}}, "ground_state": {"method": "r²SCAN+U", "program": "our DFT code", "energy_above_hull_meV_per_atom": 98, "magnetic_order": "antiferromagnetic"}, "notes_on_the_results": {"notes": ["The remaining notes are on the crystal's structure and ground state.", "The electrons with a U may settle in several states, and this is the lowest that a search found in this cell."]}, "run_times": {"this_property": ["Our DFT code, r²SCAN+U single point with density of states (24 atoms, 4×4×4 k-mesh, 648-point k-mesh for the density of states, spin-polarised): 4.5 min on 16 vCPUs (Intel Xeon)."]}}